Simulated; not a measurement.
{"formula": "SiTe", "space_group": "Cmc2_1", "property": "Raman spectrum", "method": {"name": "harmonic modes at Γ, from force constants by displacements in r²SCAN+rVV10, and Born charges and Raman tensors by perturbation theory in r²SCAN, with Placzek's formula for a powder's areas at 532 nm and 300 K, off resonance", "program": "The DFT code, with our own scripts for the modes, their symmetries and their areas", "known_error": "In our tests on 40 insulators, half of 110 measured Raman lines were met within 1.4%, and nine in ten within 7%; the line of largest area was the one that is measured strongest in 8 of 10 crystals (whose spectra we took from memory), and no efficiency was set against a measured one."}, "notes": ["Strongest means of largest area. Widths aren't calculated, and a narrow line may stand taller.", "Only a few kinds of bond are examined in naming a mode's motion, so it may also stretch others.", "Polar modes are given at their transverse frequencies, with only the Raman area that is scattered within about 15 cm⁻¹ of those. Their longitudinal and oblique waves scatter at other frequencies, and are left out of the lines, the total and the shares.", "Stability away from Γ wasn't calculated.", "The values leave out spin–orbit coupling.", "The remaining notes are on the crystal's structure and ground state.", "Without spin–orbit coupling, a narrow gap in r²SCAN+rVV10 of a compound of Sb, Te, Hg or Tl can be too wide as well as too narrow."], "caution": "Some of these results are doubtful; see the notes after them.", "values": {"lines_allowed_by_symmetry": 9, "strongest_line_cm-1": 69, "strongest_line_percent_of_area": 51, "strongest_line_efficiency_1e-9_per_cm_per_sr": 39000, "total_efficiency_1e-9_per_cm_per_sr": 77000, "lines": [{"frequency_cm-1": 58, "symmetry": "B2", "area_percent_of_strongest": 9, "kinetic_energy_and_motion": "Te 99%"}, {"frequency_cm-1": 69, "symmetry": "A1", "area_percent_of_strongest": 100, "kinetic_energy_and_motion": "Si 52%, Te 48%"}, {"frequency_cm-1": 88, "symmetry": "A2", "area_percent_of_strongest": 12, "kinetic_energy_and_motion": "Te 87%"}, {"frequency_cm-1": 135, "symmetry": "A1", "area_percent_of_strongest": 31, "kinetic_energy_and_motion": "Te 66%, Si 34%"}, {"frequency_cm-1": 306, "symmetry": "B1", "area_percent_of_strongest": "<1", "kinetic_energy_and_motion": "Si 82%, Te 18%"}, {"frequency_cm-1": 312, "symmetry": "A2", "area_percent_of_strongest": 5, "kinetic_energy_and_motion": "Si 87%"}, {"frequency_cm-1": 340, "symmetry": "B2", "area_percent_of_strongest": "<1", "kinetic_energy_and_motion": "Si 82%, Te 18%"}, {"frequency_cm-1": 440, "symmetry": "A1", "area_percent_of_strongest": 37, "kinetic_energy_and_motion": "Si 96%"}, {"frequency_cm-1": 508, "symmetry": "B2", "area_percent_of_strongest": 2, "kinetic_energy_and_motion": "Si 99%; stretches Si–Si"}], "optical_modes_by_where_symmetry_allows_them": {"Raman": "2A2", "Raman and infrared": "3A1 + B1 + 3B2"}, "mean_electronic_permittivity": 10.68}, "structure": {"cell": {"a": 3.839, "b": 14.69, "c": 4.066}, "sites": [["Si", "4a", 0, 0.0414, 0], ["Te", "4a", 0, 0.3496, 0.3936]], "relaxed_in": "r²SCAN+rVV10", "starting_structure": "a calculated one from the Alexandria database"}, "ground_state": {"method": "r²SCAN+rVV10", "program": "dft", "energy_above_hull_meV_per_atom": 58, "magnetic_order": "none"}, "notes_on_the_results": {"notes": ["With a least direct gap of only 0.73 eV in r²SCAN+rVV10, the Raman strengths are rough, and in our test a gap of 1.2 eV gave ZnO the wrong strongest line. They grow fast as a gap narrows, so any error in the gap shows in them, and a laser of 2.33 eV that is near the real gap, or above it, gives other strengths, by resonance.", "The remaining notes are on the crystal's structure and ground state.", "The crystal's relaxation began in space group P2_1 with 4 atoms in the primitive cell, and ended within 0.03 Å of the higher symmetry of space group Cmc2_1."]}, "run_times": {"this_property": ["r²SCAN+rVV10 finite-difference Γ-point phonons with their ground state (4 atoms, 336 k-points): 24 s on 16 vCPUs (AMD EPYC).", "r²SCAN DFPT permittivity and Born charges with their ground state (4 atoms, 336 k-points, further k-points of its own for the field's response): 28 s on 16 vCPUs (AMD EPYC).", "r²SCAN DFPT Raman tensors and χ⁽²⁾ with their ground state (4 atoms, 72 k-points, 576-point k-mesh for the density and further k-points of its own for the field's response): 3.5 min on 16 vCPUs (AMD EPYC).", "Together these used 69 vCPU-minutes."]}}